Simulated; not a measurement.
{"formula": "V6RuRh", "space_group": "Cmmm", "property": "orbital make-up of the electronic states", "method": {"name": "r²SCAN, with Löwdin's projections of the states", "program": "our DFT code", "known_error": "In our tests on 61 crystals, our DFT code and VASP agreed within 0.05 eV on a centre and 1 point on a share nine times in ten, but another choice of orbitals often changes a share by 10 to 60% of itself, and typically moves a centre by 0.1 eV, or by 0.3 for an early metal's d and 0.7 for a metal's p."}, "notes": ["Our DFT code projects the states on free atoms' orbitals, made orthogonal by Löwdin's method, and our own script averages over energy, so counts and shares are approximate.", "A shell's centre is the mean energy of the middle 80% of its filled states, over all its element's atoms, and its marks are the means around their 10% and 90% points. Its count includes its share of the bonds, so a formally empty shell has one too.", "Energies are from the Fermi level, and states are counted down to −12 eV, or −17 for V 3d. A shell may have gaps between its marks, so its centre is a mean and needn't be a level. Weight in a distant band can pull a mark far out, and the centre too.", "Densities of states are of both spins, and are converged to about 5%, except beside narrow peaks and in dips. Those at the Fermi level are averaged over about 0.1 eV, so beside a steep edge they take in its tail.", "The rest of the states lies in shells that aren't named, such as most elements' outer s, or in no orbital, as between the atoms. Most metals' empty p shells aren't projected on, so their neighbours' counts and shares take in part of that weight."], "values": {"filled_shells": {"V 3d": {"electrons_per_atom": 3.9, "centre_eV": -1.88, "lower_mark_eV": -4.2, "upper_mark_eV": -0.5}, "Ru 4d": {"electrons_per_atom": 7.3, "centre_eV": -3.53, "lower_mark_eV": -4.9, "upper_mark_eV": -1.9}, "Rh 4d": {"electrons_per_atom": 8.2, "centre_eV": -4.07, "lower_mark_eV": -5.1, "upper_mark_eV": -2.3}}, "states_at_the_fermi_level_per_eV_per_atom": 0.75, "mean_states_per_eV_per_atom_in_ranges_from_the_fermi_level": {"−1.5 to 0 eV": 1.07, "−0.3 to 0 eV": 0.56, "0 to 0.3 eV": 0.82, "0 to 1.5 eV": 1.28}, "shares_at_the_fermi_level_percent": {"V 3d": 77, "Rh 4d": 7, "Ru 4d": 5, "the rest": 12}, "states_at_the_fermi_level_per_eV_per_atom_of_its_element": {"V 3d": 0.76, "Ru 4d": 0.31, "Rh 4d": 0.4}}, "structure": {"cell": {"a": 5.931, "b": 8.446, "c": 4.212}, "sites": [["V", "4e", 0.25, 0.25, 0], ["V", "4h", 0.2445, 0, 0.5], ["V", "4j", 0, 0.2509, 0.5], ["Ru", "2a", 0, 0, 0], ["Rh", "2b", 0.5, 0, 0]], "relaxed_in": "r²SCAN", "starting_structure": "a calculated one from the Alexandria database"}, "ground_state": {"method": "r²SCAN", "program": "our DFT code", "energy_above_hull_meV_per_atom": 38, "magnetic_order": "none"}, "notes_on_the_results": {"notes": ["Within 1.5 eV of the Fermi level the density of states, per eV and atom and averaged over about 0.1 eV, is highest (2.02) at +1.10 eV. It stays above half of that from +0.33 to +1.38 eV. Within 1.5 eV of the Fermi level it is lowest (0.52) at −0.25 eV."]}, "run_times": {"this_property": ["Our DFT code, r²SCAN single point with density of states (8 atoms, 576 k-points, 3,136-point k-mesh for the density of states): 26 s on 16 vCPUs (Intel Xeon)."]}}